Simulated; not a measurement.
{"formula": "Y2GeCl8", "space_group": "C2/m", "property": "one free layer's structure and bands, and the energy to peel it off the crystal", "method": {"name": "r²SCAN+rVV10, with HSE06 for the gap that is marked so", "program": "dft", "known_error": "In our tests its exfoliation energies lay within the wide scatter of measurements for three crystals and 35% under the one measurement for a fourth, the gaps of 11 monolayers were on average a fifth narrower than tunnelling spectra give on a substrate (which itself narrows them), and the ionisation energies of three dichalcogenides were within 0.15 eV of the usual values on a substrate, so that with the narrow gaps their affinities came out 0.4 to 0.6 eV too large, while wide-gap BN's ionisation energy was 1.5 eV too small. Those tests were all without HSE06."}, "notes": ["Here k is in the reciprocal vectors of the layer's cell.", "The layer's values leave out spin–orbit coupling.", "The shortest contact between the crystal's layers is Cl–Cl.", "The layer was relaxed with about 14 Å of vacuum between its images, keeping its symmetry, and wasn't tested for distortions or unstable vibrations. Its cell is converged to about 0.3% by its stress, with any steps made between relaxations in fixed cells.", "The space group and the ground state are the bulk crystal's, as are the sizes of the errors in the later notes, though their warnings about the method hold for the layer too.", "The remaining notes are on the crystal's structure and ground state.", "The gap of a halide in r²SCAN+rVV10 is typically 25 to 35% too narrow, by our tests."], "caution": "Some of these results are doubtful; see the notes after them.", "structure": {"free_layer": {"layer_group_in_its_standard_setting": "c2/m11", "cell": {"a": 3.799, "b": 12.14, "gamma": 99.0}, "columns": ["element", "x", "y", "height_Å"], "atoms": [["Y", 0.661, 0.322, -0.141], ["Y", 0.339, 0.678, 0.141], ["Ge", 0.0, 0.0, 0.0], ["Cl", 0.1634, 0.3269, -1.964], ["Cl", 0.5513, 0.1026, -1.374], ["Cl", 0.9025, 0.8051, -1.286], ["Cl", 0.7745, 0.5489, -1.194], ["Cl", 0.2255, 0.4511, 1.194], ["Cl", 0.0975, 0.1949, 1.286], ["Cl", 0.4487, 0.8974, 1.374], ["Cl", 0.8366, 0.6731, 1.964]], "relaxed_in": "r²SCAN+rVV10"}, "bulk_crystal": {"cell": {"a": 20.082, "b": 3.813, "c": 7.152, "beta": 93.08}, "sites": [["Y", "4i", 0.3414, 0, 0.6695], ["Ge", "2a", 0, 0, 0], ["Cl", "4i", 0.111, 0, 0.5399], ["Cl", "4i", 0.1341, 0, 0.0448], ["Cl", "4i", 0.2596, 0, 0.3148], ["Cl", "4i", 0.4832, 0, 0.747]], "relaxed_in": "r²SCAN+rVV10", "starting_structure": "a calculated one from the Alexandria database"}}, "values": {"exfoliation_energy_meV_per_Å2": 12.0, "exfoliation_energy_meV_per_atom": 50, "layer_band_gap_eV": 3.3, "layer_gap_is_direct": false, "layer_least_direct_gap_eV": 3.43, "layer_valence_top_at": "a point near k = (0.23, −0.12)", "layer_conduction_bottom_at": "Γ", "layer_band_gap_hse06_eV": 4.01, "layer_ionisation_energy_eV": 6.94, "layer_electron_affinity_eV": 3.63, "layer_magnetic_order": "none", "layer_thickness_between_outermost_nuclei_Å": 3.93, "layer_strain_when_freed_percent": {"least": -0.4, "greatest": -0.2}, "layer_spacing_in_the_crystal_Å": 5.97, "shortest_contact_between_layers_Å": 3.58}, "ground_state": {"method": "r²SCAN+rVV10", "program": "dft", "energy_above_hull_meV_per_atom": 47, "magnetic_order": "none"}, "notes_on_the_results": {"notes": ["Where the edges lie is less sure than the gap, since other valleys may come close.", "In HSE06, by the DFT code, at the same positions and without spin–orbit coupling, the layer's gap is 4.01 eV, indirect by 0.17 eV. The crystal's gap in HSE06 is 3.80 eV."]}, "run_times": {"this_property": ["r²SCAN+rVV10 single point, 12 runs (11 atoms): from 12 s to 26 s (both of those: 60 k-points) on 4 vCPUs (Intel Xeon), summing to 3.8 min.", "r²SCAN+rVV10 relaxation in a fixed cell, 4 runs (11 atoms, 12 k-points, cell with vacuum): from 9 s (6 steps) to 16 s (5 steps) on 16 vCPUs (Intel Xeon), summing to 44 s.", "r²SCAN+rVV10 single point with band energies, 2 runs (11 atoms, 12 k-points, cell with vacuum): 11 s (bands at 36 k-points) and 24 s (bands at 47 k-points) on 16 vCPUs (Intel Xeon).", "r²SCAN+rVV10 single point with band energies (11 atoms, 12 k-points, bands at 11 k-points, cell with vacuum): 39 s on 4 vCPUs (Intel Xeon).", "HSE06 single point with band energies (11 atoms, 10 k-points, bands at 2 k-points, cell with vacuum): 25 s on 32 vCPUs (Intel Xeon).", "HSE06 single point with band energies (11 atoms, 25 k-points, bands at 2 k-points): 15 s on 16 vCPUs (Intel Xeon).", "Together these used 56 vCPU-minutes."]}}